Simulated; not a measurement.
{"formula": "LiSmEu2O4", "space_group": "Pnma", "property": "magnetic moments under pressure", "method": {"name": "r²SCAN, from cells of slightly less and more volume with the shape and atoms relaxed, at 0 K", "program": "our DFT code", "known_error": "In our tests of r²SCAN on three strongly magnetic metals, the net moment's fall with pressure was within 12% of the measured one in two of them, but three times too small in YFe₂, and in 29 crystals whose d ln m/d ln V was 1 or more, another meta-GGA found no magnetic order in half, and typically differed by a factor of two in the rest; none of those tests used our PAW files with 4f in the core."}, "notes": ["The remaining notes are on the crystal's structure and ground state.", "Sm is calculated as trivalent, with its 4f electrons held in the core, so their moment and levels are left out. Its PAW file is pslibrary's, regenerated with an added f projector that was set by agreement with VASP.", "r²SCAN can make the volume of a compound of divalent Eu 5% too small.", "r²SCAN can choose the wrong magnetic order in a metal."], "caution": "The crystal's structure or ground state is in some doubt; see the notes after the results.", "structure": {"cell": {"a": 11.442, "b": 3.456, "c": 11.514}, "sites": [["Li", "4c", 0.152, 0.25, 0.09], ["Sm", "4c", 0.3604, 0.25, 0.7958], ["Eu", "4c", 0.1354, 0.25, 0.575], ["Eu", "4c", 0.4015, 0.25, 0.3841], ["O", "4c", 0.0232, 0.25, 0.374], ["O", "4c", 0.2424, 0.25, 0.9566], ["O", "4c", 0.2601, 0.25, 0.2177], ["O", "4c", 0.4391, 0.25, 0.6062]], "relaxed_in": "r²SCAN", "starting_structure": "a calculated one from the Materials Project"}, "values": {"log_moment_slope_with_log_volume": 0.02, "hydrostatic_bulk_modulus_GPa": 101}, "ground_state": {"method": "r²SCAN", "program": "our DFT code", "energy_above_hull_meV_per_atom": 18, "magnetic_order_without_the_4f_moments_of_Sm": "ferromagnetic", "kind_of_order_is_decided_in_this_method": false}, "notes_on_the_results": {"notes": ["With 2% less and more volume (steps of 0.02 in ln V), and the shape and atoms relaxed, in the same magnetic order, the pressure changes by +2.11 and −1.94 GPa, which is a bulk modulus of 101 GPa. Each 1% of volume changes a by 0.30%, b by 0.31% and c by 0.39%.", "The integral of the spin density's size, which is 1.79 μB per atom, changes by −0.06% when squeezed and by +0.03% when stretched, so d ln m/d ln V is 0.02. The net moment changes by −0.006 and +0.002 μB per formula unit.", "The remaining notes are on the crystal's structure and ground state.", "The magnetic order is undecided, since the lowest states are too close to rank with confidence.", "r²SCAN puts europium's filled 4f states too high, which often closes a gap, and then makes its magnetic order unreliable. In that functional the crystal's electrons nearly fill whole bands, so the real one may well be a semiconductor."]}, "run_times": {"this_property": ["Our DFT code, r²SCAN relaxation in a fixed cell, 6 runs (32 atoms, 180 k-points, spin-polarised): from 68 s (2 steps) to 2.6 min (5 steps) on 16 vCPUs, summing to 12 min."]}}